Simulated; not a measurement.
{"series": "GaN with 4 X on cation sites and 4 Ti on cation sites, in a cell of 48 formula units, as a film at +2% strain", "what_changes": "the element X", "about": "These values are gathered from the members' own records, and the series may have further members that aren't given here. A pair of members is compared in the methods that have both. The methods disagree on it if two put it in opposite orders, each by more than any stated margin, and it's otherwise too close to tell if one is within that margin. Signs are counted likewise. A percentage is null where the mean size is within the margin. Agreement between methods doesn't show that they're right.", "quantities": [{"quantity": "the wurtzite phase's gap, in eV", "methods_and_checks": ["DFT, from structures that the learned potential PET-MAD proposed. Each semilocal functional has its own relaxations, and any other method is a single point on those of r²SCAN+rVV10. A film is a bulk cell, strained from its own composition's stress-free wurtzite phase. The gap counts a defect's level. The nearest checks against measurements follow. The HSE06 gap, against AlScN, AlBN, AlYN and ZnMgO films: 12% off on 13 values (mark 10%); the changes are 39% off; 7 of 8 go the right way. This missed our marks."], "members": [{"member": "Mg", "r²SCAN+rVV10": 2.11, "r²SCAN": 2.12, "PBEsol": 1.8, "LDA": 1.79, "HSE06": 3.0}, {"member": "Ca", "r²SCAN+rVV10": 2.02, "r²SCAN": 2.02, "PBEsol": 1.62, "LDA": 1.72, "HSE06": 2.92}, {"member": "Zn", "r²SCAN+rVV10": 1.94, "r²SCAN": 1.95, "PBEsol": 1.62, "LDA": 1.63, "HSE06": 2.85}], "agreement": {"margin": 0.03, "all methods": {"on_each_member's_sign": {"agree": 3, "disagree": 0}, "on_each_pair's_order": {"agree": 2, "disagree": 0, "too_close_to_tell": 1}}, "r²SCAN against r²SCAN+rVV10": {"on_each_member's_sign": {"agree": 3, "disagree": 0}, "on_each_pair's_order": {"agree": 3, "disagree": 0}, "mean_difference": 0.00667, "mean_absolute_difference_as_percent_of_the_mean_size": 0.3, "mean_absolute_difference_in_changes_between_members_as_percent_of_their_mean_size": 5.9}, "PBEsol against r²SCAN+rVV10": {"on_each_member's_sign": {"agree": 3, "disagree": 0}, "on_each_pair's_order": {"agree": 2, "disagree": 0, "too_close_to_tell": 1}, "mean_difference": -0.343, "mean_absolute_difference_as_percent_of_the_mean_size": 17.0, "mean_absolute_difference_in_changes_between_members_as_percent_of_their_mean_size": 52.9}, "LDA against r²SCAN+rVV10": {"on_each_member's_sign": {"agree": 3, "disagree": 0}, "on_each_pair's_order": {"agree": 3, "disagree": 0}, "mean_difference": -0.31, "mean_absolute_difference_as_percent_of_the_mean_size": 15.3, "mean_absolute_difference_in_changes_between_members_as_percent_of_their_mean_size": 11.8}, "HSE06 against r²SCAN+rVV10": {"on_each_member's_sign": {"agree": 3, "disagree": 0}, "on_each_pair's_order": {"agree": 3, "disagree": 0}, "mean_difference": 0.9, "mean_absolute_difference_as_percent_of_the_mean_size": 44.5, "mean_absolute_difference_in_changes_between_members_as_percent_of_their_mean_size": 11.8}}}, {"quantity": "the barrier to uniform reversal by the layered hexagonal structure, in meV per formula unit", "methods_and_checks": ["DFT, from structures that the learned potential PET-MAD proposed. Each semilocal functional has its own relaxations, and any other method is a single point on those of r²SCAN+rVV10. A film is a bulk cell, strained from its own composition's stress-free wurtzite phase. A barrier is its top over the starting state, so it leaves out the larger climb from any lower structure on the way. Barriers have no measured values. The nearest checks against measurements follow, for r²SCAN+rVV10. The steepest slope of a uniform reversal's energy against its polarisation, in stress-free cells, against alloy films' coercive fields: 4.0 times as large on 9 values (mark 50%). This missed our marks. In clamped AlScN it's 6 times. Films switch by nuclei and moving walls. That slope's relative changes, against those of coercive fields: the changes are 39% off; 12 of 14 go the right way. This met our marks."], "members": [{"member": "Mg", "r²SCAN+rVV10": 355.2, "r²SCAN": 359.7, "PBEsol": 335.9, "LDA": 348.0, "HSE06": 365.1}, {"member": "Ca", "r²SCAN+rVV10": 358.7, "r²SCAN": 363.5, "PBEsol": 334.8, "LDA": 345.5, "HSE06": 371.5}, {"member": "Zn", "r²SCAN+rVV10": 371.2, "r²SCAN": 374.3, "PBEsol": 350.5, "LDA": 365.0, "HSE06": 381.1}], "agreement": {"margin": 2.0, "all methods": {"on_each_member's_sign": {"agree": 3, "disagree": 0}, "on_each_pair's_order": {"agree": 2, "disagree": 1}}, "r²SCAN against r²SCAN+rVV10": {"on_each_member's_sign": {"agree": 3, "disagree": 0}, "on_each_pair's_order": {"agree": 3, "disagree": 0}, "mean_difference": 4.13, "mean_absolute_difference_as_percent_of_the_mean_size": 1.1, "mean_absolute_difference_in_changes_between_members_as_percent_of_their_mean_size": 10.6}, "PBEsol against r²SCAN+rVV10": {"on_each_member's_sign": {"agree": 3, "disagree": 0}, "on_each_pair's_order": {"agree": 2, "disagree": 0, "too_close_to_tell": 1}, "mean_difference": -21.3, "mean_absolute_difference_as_percent_of_the_mean_size": 5.9, "mean_absolute_difference_in_changes_between_members_as_percent_of_their_mean_size": 28.7}, "LDA against r²SCAN+rVV10": {"on_each_member's_sign": {"agree": 3, "disagree": 0}, "on_each_pair's_order": {"agree": 2, "disagree": 1}, "mean_difference": -8.87, "mean_absolute_difference_as_percent_of_the_mean_size": 2.5, "mean_absolute_difference_in_changes_between_members_as_percent_of_their_mean_size": 43.8}, "HSE06 against r²SCAN+rVV10": {"on_each_member's_sign": {"agree": 3, "disagree": 0}, "on_each_pair's_order": {"agree": 3, "disagree": 0}, "mean_difference": 10.9, "mean_absolute_difference_as_percent_of_the_mean_size": 3.0, "mean_absolute_difference_in_changes_between_members_as_percent_of_their_mean_size": 18.1}}}, {"quantity": "the barrier on the lowest free path found, in meV per formula unit", "methods_and_checks": ["DFT, from structures that the learned potential PET-MAD proposed. Each semilocal functional has its own relaxations, and any other method is a single point on those of r²SCAN+rVV10. A film is a bulk cell, strained from its own composition's stress-free wurtzite phase. A barrier is its top over the starting state, so it leaves out the larger climb from any lower structure on the way. On a free path the rows of atoms needn't reverse in step, so its barrier depends on the cell's size. The main method is r²SCAN+rVV10. The other methods have only the saddle that is highest in the main one. Barriers have no measured values. The nearest checks against measurements follow, for r²SCAN+rVV10. The steepest slope of a uniform reversal's energy against its polarisation, in stress-free cells, against alloy films' coercive fields: 4.0 times as large on 9 values (mark 50%). This missed our marks. In clamped AlScN it's 6 times. Films switch by nuclei and moving walls. That slope's relative changes, against those of coercive fields: the changes are 39% off; 12 of 14 go the right way. This met our marks."], "members": [{"member": "Mg", "r²SCAN+rVV10": 92.8, "r²SCAN": 88.4, "PBEsol": 86.7, "LDA": 92.1, "HSE06": 86.6}, {"member": "Ca", "r²SCAN+rVV10": 84.0, "r²SCAN": 79.0, "PBEsol": 77.4, "LDA": 83.2, "HSE06": 76.3}, {"member": "Zn", "r²SCAN+rVV10": 95.1, "r²SCAN": 90.3, "PBEsol": 88.7, "LDA": 94.6, "HSE06": 88.3}], "agreement": {"margin": 2.0, "all methods": {"on_each_member's_sign": {"agree": 3, "disagree": 0}, "on_each_pair's_order": {"agree": 2, "disagree": 0, "too_close_to_tell": 1}}, "r²SCAN against r²SCAN+rVV10": {"on_each_member's_sign": {"agree": 3, "disagree": 0}, "on_each_pair's_order": {"agree": 2, "disagree": 0, "too_close_to_tell": 1}, "mean_difference": -4.73, "mean_absolute_difference_as_percent_of_the_mean_size": 5.2, "mean_absolute_difference_in_changes_between_members_as_percent_of_their_mean_size": 5.4}, "PBEsol against r²SCAN+rVV10": {"on_each_member's_sign": {"agree": 3, "disagree": 0}, "on_each_pair's_order": {"agree": 2, "disagree": 0, "too_close_to_tell": 1}, "mean_difference": -6.37, "mean_absolute_difference_as_percent_of_the_mean_size": 7.0, "mean_absolute_difference_in_changes_between_members_as_percent_of_their_mean_size": 4.5}, "LDA against r²SCAN+rVV10": {"on_each_member's_sign": {"agree": 3, "disagree": 0}, "on_each_pair's_order": {"agree": 3, "disagree": 0}, "mean_difference": -0.667, "mean_absolute_difference_as_percent_of_the_mean_size": 0.7, "mean_absolute_difference_in_changes_between_members_as_percent_of_their_mean_size": 2.7}, "HSE06 against r²SCAN+rVV10": {"on_each_member's_sign": {"agree": 3, "disagree": 0}, "on_each_pair's_order": {"agree": 2, "disagree": 0, "too_close_to_tell": 1}, "mean_difference": -6.9, "mean_absolute_difference_as_percent_of_the_mean_size": 7.6, "mean_absolute_difference_in_changes_between_members_as_percent_of_their_mean_size": 13.5}}}, {"quantity": "the polarisation that reverses by the layered hexagonal structure, in μC/cm²", "methods_and_checks": ["DFT, from structures that the learned potential PET-MAD proposed. Each semilocal functional has its own relaxations, and any other method is a single point on those of r²SCAN+rVV10. A film is a bulk cell, strained from its own composition's stress-free wurtzite phase. The nearest checks against measurements follow, for r²SCAN+rVV10. The polarisation, against the remanent one of AlScN, AlBN, AlYN, AlGdN, GaScN and ZnMgO films: 7% off on 15 values (mark 10%); the changes are 37% off; 6 of 6 go the right way. This met our marks."], "members": [{"member": "Mg", "r²SCAN+rVV10": 123.0, "r²SCAN": 122.8, "PBEsol": 122.7, "LDA": 124.9}, {"member": "Ca", "r²SCAN+rVV10": 119.8, "r²SCAN": 119.7, "PBEsol": 119.6, "LDA": 121.7}, {"member": "Zn", "r²SCAN+rVV10": 124.1, "r²SCAN": 123.8, "PBEsol": 123.9, "LDA": 126.2}], "agreement": {"margin": 0.3, "all methods": {"on_each_member's_sign": {"agree": 3, "disagree": 0}, "on_each_pair's_order": {"agree": 3, "disagree": 0}}, "r²SCAN against r²SCAN+rVV10": {"on_each_member's_sign": {"agree": 3, "disagree": 0}, "on_each_pair's_order": {"agree": 3, "disagree": 0}, "mean_difference": -0.2, "mean_absolute_difference_as_percent_of_the_mean_size": 0.2, "mean_absolute_difference_in_changes_between_members_as_percent_of_their_mean_size": 4.7}, "PBEsol against r²SCAN+rVV10": {"on_each_member's_sign": {"agree": 3, "disagree": 0}, "on_each_pair's_order": {"agree": 3, "disagree": 0}, "mean_difference": -0.233, "mean_absolute_difference_as_percent_of_the_mean_size": 0.2, "mean_absolute_difference_in_changes_between_members_as_percent_of_their_mean_size": 2.3}, "LDA against r²SCAN+rVV10": {"on_each_member's_sign": {"agree": 3, "disagree": 0}, "on_each_pair's_order": {"agree": 3, "disagree": 0}, "mean_difference": 1.97, "mean_absolute_difference_as_percent_of_the_mean_size": 1.6, "mean_absolute_difference_in_changes_between_members_as_percent_of_their_mean_size": 4.7}}}]}